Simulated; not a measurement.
{"material": "amorphous SiO₂/largely crystalline HfO₂ with an oxide layer of 75% Ge and 25% Sc", "family": "dipole layers between amorphous silica and largely crystalline hafnia", "design": {"dopant": "Ge", "codopant": "Sc", "share": 25}, "added_cations_1e14_per_cm2": {"Ge": 5.44, "Sc": 1.81}, "method": "Learned potentials made this structure. NEP89 quenched the two films, and PET-MAD relaxed them, and then, with every mass set to 25 u, melted the middle of the stack at 5000 K, held it at 3200 K for 4.5 ps, cooled it to 1400 K in 9 ps and then to 100 K, and relaxed it. r²SCAN at 500 eV (PAW, Γ point, dipole correction) then relaxed it for up to 12 steps, towards 0.12 eV/Å. Atoms tagged 0 stayed where the potentials put them, and those tagged 2 moved as one body. The undoped stacks' and crystalline oxides' values were calculated beforehand in the DFT code, with the same PAW files. A threshold shift is the vacuum step of a blank, which is the same stack with a layer of HfO₂, less this stack's.", "check_against_measurements": "This method missed its check: for six elements, differences between mean shifts were 0.32 V off, where 0.25 was allowed and predicting no change gives 0.44. That supports a large change's direction, and not its size. The other quantities are unchecked. No measured shift was compared for Ge. Measured with Sc alone, in other stacks: −0.05 V for a whole film of its oxide, with fixed charge taken out (Adachi et al., ECS Transactions 11(4), 157, 2007).", "limits": "There is no silicon channel, gate metal or fixed charge, and the layer was put at the interface by hand. The potentials have no explicit long-range electrostatics. PET-MAD's energies favour large dipoles more than r²SCAN's do, so it probably exaggerates differences between layers. The slab's free faces can set its gap. The melt's height is fixed by an assumed volume for each oxide, which the added thickness mostly repeats.", "note": "This is one small glass. Its step scatters from glass to glass by 0.6 to 1.2 V, depending on the layer, so only the mean of many is a prediction. A state's shares are as the DFT code divides it among the atoms, and another division would give other shares.", "zero_of_the_shifts": "The blank only adds HfO₂ to HfO₂, which should shift nothing, yet its vacuum step lies 0.26 ± 0.05 V from that of the stack with no layer, for an unknown cause. So the zero of these shifts is unsure by about that much, and those from the blank were mostly more negative than the measured ones. This layer's mean shift is negative from the blank and positive from the stack with no layer, so the calculation doesn't show which way it moves a threshold.", "threshold_shift_of_all_cells_V": {"mean": -0.176, "standard_error": 0.079, "cells": 125, "mean_from_the_stack_with_no_layer": 0.093}, "r2SCAN": {"vacuum_step_hafnia_less_silica_eV": -1.066, "slab_gap_eV": 4.02, "highest_filled_state_shares": {"O": 0.95, "Si": 0.0, "Hf": 0.05, "Sc": 0.0, "Ge": 0.0}, "lowest_empty_state_shares": {"O": 0.56, "Si": 0.01, "Hf": 0.26, "Sc": 0.05, "Ge": 0.12}, "threshold_shift_V": -0.024, "largest_force_left_eV_per_angstrom": 0.053, "dopants": {"Ge": {"effective_coordination_number": 4.06, "oxygen_bond_angstrom": 1.767, "share_of_its_oxygens_on_Si": 0.14, "share_of_its_oxygens_on_Hf": 0.73}, "Sc": {"effective_coordination_number": 4.21, "oxygen_bond_angstrom": 2.047, "share_of_its_oxygens_on_Si": 0.33, "share_of_its_oxygens_on_Hf": 0.89}}, "Si_O_Si_bridges": 44, "oxygens_on_one_Si": 8, "O_O_bonds": 0}, "structure_from_the_learned_potentials": {"cell_angstrom": [10.5, 10.5, 29.0], "elements": "O O O Si O O Si Si O O O O O O Si O O Si Si O O O Si O O Si Si Si Si O O O Si Si O O O O O O O O O Si O Si O O O O O O Si Si Si O Si O Si O Si O O Si O Si Si O O O O O O O Hf Hf O O O Hf O O O Hf O Hf Hf O O O O Hf O Hf O O Hf O Hf O Hf O O Hf O Hf O O O O O O Hf O O O O Hf Hf Hf O O O O O Hf O Hf O O O Hf Hf Hf O O Hf O Hf O O O O O Sc Ge O Ge O O O O O Ge O O Ge O Ge O O Sc O Ge O O O", "tags": "01010100010011000111100111110000001010000111001100110011100000001111001121211112211112222111111121111222212212222111221122211112121121122122112111111111111111111111111", "positions_angstrom": [[1.491, 1.993, 8.702], [2.338, 4.014, 10.141], [9.067, 2.102, 5.196], [4.85, 9.17, 11.744], [9.126, 8.83, 7.354], [6.137, 1.568, 14.604], [10.117, 4.784, 8.078], [3.852, 3.66, 6.365], [1.049, 8.034, 7.421], [4.545, 8.588, 10.274], [8.272, 7.332, 5.354], [5.706, 0.946, 7.923], [7.188, 2.164, 9.654], [0.269, 10.121, 8.998], [5.2, 6.271, 6.98], [8.322, 10.027, 5.159], [3.523, 3.583, 7.925], [0.732, 0.976, 9.711], [2.133, 4.029, 11.747], [0.513, 3.824, 11.969], [6.426, 9.429, 11.881], [2.605, 4.09, 5.453], [10.39, 8.672, 8.356], [1.695, 0.666, 10.983], [8.482, 3.552, 11.511], [7.422, 2.305, 11.241], [7.782, 9.952, 11.221], [9.959, 3.464, 10.796], [1.323, 4.971, 5.827], [8.034, 4.657, 5.55], [4.728, 7.453, 5.974], [4.507, 6.543, 8.427], [7.152, 0.854, 8.674], [3.943, 8.838, 6.27], [2.39, 7.197, 9.798], [4.949, 4.838, 6.275], [10.054, 4.605, 9.661], [9.481, 3.463, 7.374], [6.614, 1.457, 5.477], [8.233, 0.871, 7.455], [0.058, 4.29, 5.088], [7.478, 10.084, 9.616], [4.039, 0.119, 12.091], [3.723, 7.812, 9.09], [1.112, 4.947, 7.456], [1.286, 8.006, 5.808], [10.029, 1.94, 10.248], [2.86, 2.659, 12.308], [4.82, 10.1, 5.843], [6.773, 6.34, 7.241], [0.309, 2.838, 14.862], [9.934, 7.666, 9.535], [9.26, 3.594, 5.757], [5.319, 1.043, 6.333], [2.817, 2.85, 9.129], [4.59, 8.225, 13.04], [3.137, 1.308, 11.397], [9.29, 6.03, 7.438], [9.034, 8.709, 5.729], [0.013, 8.662, 5.08], [8.076, 6.075, 6.357], [2.578, 8.879, 5.42], [1.52, 6.485, 5.33], [8.101, 0.973, 5.832], [3.97, 6.434, 15.461], [6.025, 2.905, 13.662], [9.441, 7.466, 11.074], [0.231, 6.828, 11.839], [3.565, 8.89, 7.849], [4.25, 2.17, 5.937], [3.784, 1.846, 9.996], [8.054, 0.934, 11.833], [6.86, 5.416, 23.214], [8.264, 3.794, 19.86], [4.148, 5.653, 23.314], [1.676, 8.126, 18.92], [6.003, 4.29, 16.346], [3.446, 1.468, 18.848], [10.345, 7.386, 19.87], [4.265, 1.75, 23.353], [8.172, 0.302, 23.356], [9.024, 8.991, 11.534], [1.775, 6.808, 17.46], [9.422, 9.222, 19.622], [9.5, 5.396, 14.969], [6.93, 7.344, 22.527], [1.366, 3.609, 21.744], [5.227, 7.366, 23.746], [10.446, 3.534, 23.333], [5.651, 9.484, 17.859], [1.628, 8.003, 14.858], [4.142, 4.39, 15.752], [9.108, 0.646, 18.596], [2.305, 2.969, 18.194], [8.28, 1.34, 21.003], [1.916, 0.53, 14.264], [9.523, 9.124, 23.149], [3.139, 9.186, 18.317], [4.17, 5.254, 19.563], [10.42, 9.051, 17.684], [7.568, 1.981, 19.151], [7.989, 8.102, 23.92], [8.275, 6.226, 21.382], [9.138, 5.153, 22.907], [5.656, 2.0, 21.92], [4.324, 10.337, 19.344], [2.679, 2.16, 22.271], [4.859, 5.44, 21.499], [0.854, 9.936, 19.952], [2.294, 5.066, 22.75], [2.943, 0.042, 23.513], [8.448, 9.057, 21.438], [6.35, 3.922, 21.765], [1.744, 5.057, 15.332], [3.46, 9.876, 21.137], [4.224, 9.319, 15.337], [10.222, 6.813, 23.393], [4.138, 8.98, 22.983], [7.643, 5.381, 16.153], [7.982, 2.059, 15.61], [4.596, 3.701, 23.828], [5.456, 0.061, 23.473], [7.983, 3.34, 22.812], [2.406, 3.941, 19.983], [2.506, 6.826, 20.293], [9.126, 5.636, 19.627], [6.227, 0.616, 19.833], [9.35, 1.845, 22.69], [7.054, 6.293, 14.256], [0.171, 0.396, 23.3], [7.805, 8.166, 19.008], [5.705, 7.776, 14.787], [6.792, 0.16, 21.847], [2.779, 9.279, 13.951], [8.782, 3.575, 16.528], [2.842, 7.394, 23.209], [1.652, 0.264, 21.78], [5.233, 6.827, 19.033], [1.258, 6.871, 22.002], [5.763, 8.814, 21.58], [0.375, 1.897, 21.227], [0.011, 5.132, 21.253], [0.8, 8.84, 22.116], [6.918, 1.545, 17.195], [5.678, 0.02, 16.066], [1.932, 7.028, 11.502], [2.972, 2.628, 16.064], [2.202, 6.694, 15.812], [4.746, 3.795, 13.954], [6.8, 9.32, 15.118], [2.267, 8.575, 12.149], [6.467, 7.082, 16.621], [6.071, 2.643, 12.047], [10.142, 0.193, 17.194], [2.584, 5.516, 12.221], [8.591, 5.889, 17.801], [6.317, 7.884, 18.18], [7.509, 3.562, 14.045], [1.58, 1.761, 15.396], [5.657, 3.858, 19.829], [9.293, 0.578, 15.733], [8.414, 5.326, 13.157], [3.625, 4.429, 17.769], [0.091, 4.29, 15.906], [8.293, 6.444, 11.524], [1.128, 1.176, 17.058], [0.644, 3.975, 17.552]]}, "structure_after_r2SCAN": {"cell_angstrom": [10.5, 10.5, 29.0], "elements": "O O O Si O O Si Si O O O O O O Si O O Si Si O O O Si O O Si Si Si Si O O O Si Si O O O O O O O O O Si O Si O O O O O O Si Si Si O Si O Si O Si O O Si O Si Si O O O O O O O Hf Hf O O O Hf O O O Hf O Hf Hf O O O O Hf O Hf O O Hf O Hf O Hf O O Hf O Hf O O O O O O Hf O O O O Hf Hf Hf O O O O O Hf O Hf O O O Hf Hf Hf O O Hf O Hf O O O O O Sc Ge O Ge O O O O O Ge O O Ge O Ge O O Sc O Ge O O O", "tags": "01010100010011000111100111110000001010000111001100110011100000001111001121211112211112222111111121111222212212222111221122211112121121122122112111111111111111111111111", "positions_angstrom": [[1.491, 1.993, 8.702], [2.342, 4.028, 10.136], [9.067, 2.102, 5.196], [4.828, 9.179, 11.768], [9.126, 8.83, 7.354], [5.973, 1.699, 14.629], [10.117, 4.784, 8.078], [3.852, 3.66, 6.365], [1.049, 8.034, 7.421], [4.532, 8.578, 10.298], [8.272, 7.332, 5.354], [5.706, 0.946, 7.923], [7.161, 2.166, 9.654], [0.276, 10.124, 8.991], [5.2, 6.271, 6.98], [8.322, 10.027, 5.159], [3.523, 3.583, 7.925], [0.723, 0.982, 9.712], [2.126, 4.042, 11.743], [0.508, 3.821, 11.95], [6.411, 9.411, 11.88], [2.605, 4.09, 5.453], [10.39, 8.672, 8.356], [1.694, 0.672, 10.979], [8.453, 3.558, 11.499], [7.37, 2.332, 11.248], [7.758, 9.971, 11.231], [9.935, 3.461, 10.801], [1.323, 4.971, 5.827], [8.034, 4.657, 5.55], [4.728, 7.453, 5.974], [4.507, 6.543, 8.427], [7.152, 0.854, 8.674], [3.943, 8.838, 6.27], [2.379, 7.223, 9.808], [4.949, 4.838, 6.275], [10.04, 4.599, 9.659], [9.481, 3.463, 7.374], [6.614, 1.457, 5.477], [8.233, 0.871, 7.455], [0.058, 4.29, 5.088], [7.471, 10.09, 9.621], [4.035, 0.142, 12.08], [3.721, 7.814, 9.098], [1.112, 4.947, 7.456], [1.286, 8.006, 5.808], [10.014, 1.936, 10.248], [2.863, 2.674, 12.297], [4.82, 10.1, 5.843], [6.773, 6.34, 7.241], [0.373, 2.942, 14.823], [9.927, 7.68, 9.535], [9.26, 3.594, 5.757], [5.319, 1.043, 6.333], [2.812, 2.858, 9.131], [4.573, 8.296, 13.108], [3.131, 1.325, 11.39], [9.29, 6.03, 7.438], [9.034, 8.709, 5.729], [0.013, 8.662, 5.08], [8.076, 6.075, 6.357], [2.578, 8.879, 5.42], [1.52, 6.485, 5.33], [8.101, 0.973, 5.832], [3.943, 6.531, 15.548], [5.906, 3.007, 13.64], [9.432, 7.504, 11.076], [0.221, 6.872, 11.84], [3.565, 8.89, 7.849], [4.25, 2.17, 5.937], [3.781, 1.85, 9.988], [7.984, 0.956, 11.847], [6.581, 5.77, 23.273], [8.005, 4.178, 19.777], [3.869, 6.007, 23.373], [1.473, 8.367, 18.909], [6.046, 4.408, 16.349], [3.289, 1.65, 18.975], [10.183, 7.716, 19.993], [3.985, 2.104, 23.412], [7.893, 0.655, 23.415], [9.02, 9.03, 11.533], [1.738, 6.988, 17.528], [9.24, 9.532, 19.723], [9.461, 5.475, 14.884], [6.65, 7.697, 22.586], [1.087, 3.963, 21.804], [4.947, 7.72, 23.806], [10.167, 3.887, 23.392], [5.594, 9.648, 17.993], [1.605, 8.107, 14.915], [4.162, 4.492, 15.834], [8.894, 0.895, 18.641], [2.216, 3.171, 18.262], [8.017, 1.716, 21.056], [1.963, 0.625, 14.338], [9.243, 9.477, 23.208], [2.959, 9.433, 18.368], [3.881, 5.547, 19.636], [10.187, 9.273, 17.764], [7.352, 2.303, 19.205], [7.709, 8.455, 23.979], [7.996, 6.58, 21.442], [8.859, 5.507, 22.966], [5.376, 2.354, 21.979], [4.149, 10.514, 19.462], [2.399, 2.513, 22.33], [4.579, 5.794, 21.558], [0.601, 10.261, 19.998], [2.015, 5.419, 22.81], [2.664, 0.396, 23.572], [8.168, 9.41, 21.497], [6.071, 4.275, 21.824], [1.689, 5.198, 15.351], [3.164, 10.169, 21.207], [4.163, 9.39, 15.415], [9.942, 7.167, 23.452], [3.858, 9.334, 23.042], [7.683, 5.579, 16.177], [7.766, 2.268, 15.681], [4.316, 4.054, 23.887], [5.177, 0.414, 23.532], [7.704, 3.694, 22.871], [2.17, 4.22, 20.016], [2.267, 7.129, 20.351], [8.843, 6.077, 19.647], [6.002, 0.92, 19.894], [9.07, 2.199, 22.749], [7.047, 6.465, 14.308], [-0.109, 0.749, 23.36], [7.7, 8.051, 19.169], [5.667, 7.9, 14.885], [6.513, 0.514, 21.906], [2.758, 9.354, 13.992], [8.744, 3.736, 16.476], [2.562, 7.747, 23.268], [1.372, 0.617, 21.839], [4.99, 7.077, 19.076], [0.979, 7.224, 22.061], [5.484, 9.168, 21.639], [0.098, 2.244, 21.291], [-0.283, 5.471, 21.287], [0.521, 9.193, 22.175], [6.711, 1.764, 17.266], [5.557, 0.157, 16.157], [1.925, 7.053, 11.518], [2.984, 2.72, 16.151], [2.172, 6.797, 15.881], [4.666, 3.945, 13.968], [6.721, 9.467, 15.248], [2.273, 8.587, 12.186], [6.409, 7.205, 16.725], [6.003, 2.69, 12.032], [9.96, 0.432, 17.247], [2.567, 5.533, 12.214], [8.771, 6.108, 17.701], [6.192, 8.023, 18.272], [7.395, 3.66, 14.001], [1.589, 1.867, 15.458], [5.389, 4.171, 19.924], [9.094, 0.812, 15.797], [8.316, 5.409, 13.163], [3.553, 4.604, 17.823], [0.056, 4.381, 15.845], [8.272, 6.49, 11.506], [1.02, 1.281, 17.083], [0.603, 4.043, 17.482]]}, "run_times": ["melt and quench of 2 cells with the learned potential PET-MAD, 64 runs (167 atoms): 2,068 to 11,118 s each on 4 vCPUs (AMD EPYC, Intel Xeon).", "r²SCAN relaxation, 128 runs (167 atoms): 99 to 1,210 s each on 16 vCPUs (AMD EPYC, Intel Xeon).", "HSE06 single point, 4 runs (167 atoms): 429 to 736 s each on 16 vCPUs (AMD EPYC)."]}